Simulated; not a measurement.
{"formula": "K(NH3)2Cl", "space_group": "C2/c", "property": "orbital make-up of the electronic states", "method": {"name": "r²SCAN+rVV10, with Löwdin's projections of the states", "program": "our DFT code", "known_error": "In our tests on 61 crystals, our DFT code and VASP agreed within 0.05 eV on a centre and 1 point on a share nine times in ten, but another choice of orbitals often changes a share by 10 to 60% of itself, and typically moves a centre by 0.1 eV, or by 0.3 for an early metal's d and 0.7 for a metal's p."}, "notes": ["Our DFT code projects the states on free atoms' orbitals, made orthogonal by Löwdin's method, and our own script averages over energy, so counts and shares are approximate.", "A shell's centre is the mean energy of the middle 80% of its filled states, over all its element's atoms, and its marks are the means around their 10% and 90% points. Its count includes its share of the bonds, so a formally empty shell has one too.", "What a shell has below the lowest energy that is counted, as in the 2s bands of N, O and F, is left out, so its count can be short.", "Energies are from the valence-band top, and states are counted down to −12 eV, or −17 for K 3p. A shell may have gaps between its marks, so its centre is a mean and needn't be a level. Weight in a distant band can pull a mark far out, and the centre too.", "The shares of the highest filled and the lowest empty state are means over any states that are degenerate with them. Those within 0.3 eV can differ, since a flatter band nearby can outweigh that state.", "The remaining notes are on the crystal's structure and ground state.", "The gap in r²SCAN+rVV10 is typically 20 to 30% too narrow, by our tests."], "caution": "Some of these results are doubtful; see the notes after them.", "structure": {"cell": {"a": 6.285, "b": 12.637, "c": 6.304, "beta": 116.12}, "sites": [["K", "4e", 0, 0.2191, 0.25], ["N", "8f", 0.2234, 0.0855, 0.667], ["H", "8f", 0.0486, 0.0727, 0.6179], ["H", "8f", 0.2035, 0.4864, 0.3353], ["H", "8f", 0.2064, 0.3936, 0.1585], ["Cl", "4e", 0, 0.6645, 0.25]], "relaxed_in": "r²SCAN+rVV10", "starting_structure": "a calculated one from the Alexandria database"}, "values": {"filled_shells": {"K 3p": {"electrons_per_atom": 6.0, "centre_eV": -11.4, "lower_mark_eV": -11.6, "upper_mark_eV": -11.2}, "N 2p": {"electrons_per_atom": 4.4, "centre_eV": -3.78, "lower_mark_eV": -6.1, "upper_mark_eV": -0.5}, "H 1s": {"electrons_per_atom": 0.5, "centre_eV": -5.61, "lower_mark_eV": -6.2, "upper_mark_eV": -4.6}, "Cl 3p": {"electrons_per_atom": 5.7, "centre_eV": -0.48, "lower_mark_eV": -1.1, "upper_mark_eV": -0.1}}, "shares_within_0.3_eV_of_the_valence_band_top_percent": {"Cl 3p": 76, "N 2p": 22, "the rest": 2}, "shares_within_0.3_eV_of_the_conduction_band_bottom_percent": {"H 1s": 23, "N 2p": 3, "Cl 3p": 1, "the rest": 73}, "shares_of_the_highest_filled_state_percent": {"Cl 3p": 75, "N 2p": 23, "the rest": 2}, "shares_of_the_lowest_empty_state_percent": {"H 1s": 22, "N 2p": 2, "the rest": 76}}, "ground_state": {"method": "r²SCAN+rVV10", "program": "our DFT code", "energy_above_hull_meV_per_atom": 27, "magnetic_order": "none"}, "notes_on_the_results": {"notes": ["The highest energy at which K 3p holds most of the states is −11.14 eV, and the next band begins 4.80 eV above that.", "The rest of the states lies in shells that aren't named, such as most elements' outer s, or in no orbital, as between the atoms. At the conduction-band bottom it is so large that the named shells are a poor description. Most metals' empty p shells aren't projected on, so their neighbours' counts and shares take in part of that weight."]}, "run_times": {"this_property": ["Our DFT code, r²SCAN+rVV10 single point with density of states (20 atoms, 5×5×5 k-mesh, 1,210-point k-mesh for the density of states): 38 s on 16 vCPUs (Intel Xeon)."]}}